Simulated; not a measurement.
{"formula": "NiCoF4", "space_group": "Cmmm", "property": "electronic permittivity and Born charges", "method": {"name": "HSE06 perturbation theory, with the ions held, on the structure from r²SCAN+U (U = 2.4 eV on Ni and 2.3 eV on Co), in its magnetic order", "program": "dft", "known_error": "In our tests of HSE06 on 15 magnetic insulators, beside four in which it gave no value or didn't finish, the electronic permittivity was typically 6% from the measured one, and no crystal's mean error was much over 10%, except in two compounds of Eu, whose values were 20 and 51% too high."}, "notes": ["The indices and the reflectance, at normal incidence, hold well below the gap and above the vibrations, and the polarisability is by Clausius and Mossotti's relation. A single permittivity is a mean over directions, and the single index and the reflectance follow from the mean electronic permittivity. The principal indices are listed lowest first, and the birefringence is their spread.", "Tensors have x along a and y in the plane of a and b, and a Born tensor is that of the atom at its site's listed position, with a row for each direction of the field. An element's sites are numbered in the structure's order.", "The structure's stability wasn't tested in HSE06.", "The remaining notes are on the crystal's structure and ground state.", "In our tests on five chlorides and bromides, the gap in r²SCAN with a U was up to 1.5 eV too narrow. We have tested no fluoride, whose gap may be several eV too narrow.", "r²SCAN+U can choose the wrong magnetic order, or give one to a crystal that really has none."], "values": {"electronic_permittivity": 2.43, "refractive_index": 1.56, "principal_refractive_indices": [1.548, 1.552, 1.579], "birefringence": 0.031, "reflectance_below_the_gap": 0.048, "electronic_polarisability_Å3_per_formula_unit": 5.29, "electronic_permittivity_tensor": [[2.41, 0, 0], [0, 2.4, 0], [0, 0, 2.49]], "born_charges_e": [{"site": "Ni", "mean": 2.17, "tensor": [[2.28, 0, 0], [0, 1.89, 0], [0, 0, 2.35]]}, {"site": "Co", "mean": 2.25, "tensor": [[2.04, 0, 0], [0, 2.38, 0], [0, 0, 2.32]]}, {"site": "F1", "mean": -1.1, "tensor": [[-1.52, 0, 0], [0, -0.63, 0], [0, 0, -1.16]]}, {"site": "F2", "mean": -1.11, "tensor": [[-0.64, 0, 0], [0, -1.51, 0], [0, 0, -1.17]]}]}, "structure": {"cell": {"a": 6.607, "b": 6.631, "c": 3.127}, "sites": [["Ni", "2a", 0, 0, 0], ["Co", "2c", 0.5, 0, 0.5], ["F", "4g", 0.3013, 0, 0], ["F", "4j", 0, 0.1943, 0.5]], "relaxed_in": "r²SCAN+U (U = 2.4 eV on Ni and 2.3 eV on Co)", "starting_structure": "a calculated one from the Alexandria database"}, "ground_state": {"method": "r²SCAN+U", "program": "dft", "energy_above_hull_meV_per_atom": 1, "magnetic_order": "ferrimagnetic"}, "run_times": {"this_property": ["HSE06 single point (6 atoms, 45 k-points, spin-polarised): 21 s on 16 vCPUs (AMD EPYC).", "HSE06 DFPT permittivity and Born charges with their ground state (6 atoms, 45 k-points, further k-points of its own for the field's response, spin-polarised): 42 s on 16 vCPUs (AMD EPYC).", "Together these used 17 vCPU-minutes."]}}